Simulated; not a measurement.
{"property": "XPS core-level shifts at a defect", "host": "4H-SiC", "formula": "SiC", "space_group": "P6_3mc", "defect": "an interstitial N next to an interstitial N", "symbol": "N_i–N_i(0)", "charge": 0, "series": ["Core-level shifts of N in 4H-SiC", "Core-level shifts of the host's atoms around an interstitial guest next to an interstitial N in 4H-SiC"], "method": "Every value is calculated by DFT, and not measured, in the plane-wave PAW program VASP 6.6.1. The cell has 160 sites, on a lattice from r²SCAN in our DFT code, with one mean-value k-point, a cutoff of 410 eV and the PAW files C, N and Si_GW. The start is the lowest state of this charge in an earlier search of many sites, shapes and spins, in r²SCAN and HSE06. Its relaxation is in the meta-GGA r²SCAN, as a closed shell. That state's bonds, charges and core levels are used to choose at most three atoms, within 5.5 Å of the defect. On that structure, r²SCAN, the screened hybrid HSE06 and the GGA PBEsol give each one's binding energy as the difference of two total energies (ΔSCF), without and with a whole core hole. Its electron leaves the cell, the valence electrons relax, and the atoms and the other core electrons are held. The hole has no spin, and there is no spin–orbit coupling. Such an energy holds a constant of the PAW file, so only its shift is given, from a reference in the same supercell. Our own code aligns each cell with the perfect one by its far atoms' core levels, and takes out the potential of a charged defect's images, as Kumagai and Oba's point charges (Phys. Rev. B 89, 195205) in the crystal's calculated static permittivity. Bader charges are from critic2, with the smooth valence density summed in the whole density's basins, so they can differ from all-electron ones. The warm-ups start from neutral atoms' density, which in a charged cell draws a harmless warning from VASP's mixer (BRMIX).", "definitions": "A positive shift is to a higher binding energy. It's that between two peaks of one sample, with one Fermi level, in the limit of few defects. A defect that moves the Fermi level also moves all the peaks together, which isn't counted. A charged defect's own potential is counted, with no screening by free carriers or by a nearby defect of the other sign. The initial-state part is from the Kohn–Sham core level in the ground state, and the screening part is the rest, which is negative where the electrons screen the hole better than at the reference. The final state is the one that an SCF with a closed shell reached, and there are no satellites, widths or intensities. Few atoms lie beside a dilute defect, so a shift doesn't show that its peak could be seen. A small v is a vacancy.", "lab_check": "This method missed its lab check, whose mark was a mean miss of 25%. On 36 shifts of a host's atom with one or two known bonds changed, r²SCAN's mean miss was 0.63 eV, or 56% of the measured shifts' mean size (59% in HSE06 and 52% in PBEsol). Of the 34 that were measured at 0.3 eV or more, it gave 33 the right sign and 1 almost no shift, but it gave the smaller shift of Si–H in silicon the wrong sign. All are lines of O, C, Si, Ge or As, so no metal's line was checked, and none was measured at a lone defect in a bulk crystal. They are of the same bond at a surface, at an interface or in a film, where its strain, screening and charge differ. Our shift was too large in 13 of the 14 where our defect was charged (mostly O–H), and too small in 15 of the 22 where it was neutral. On 6 shifts between two forms of a guest, mostly in heavily doped or implanted samples, r²SCAN's mean miss was 2.55 eV (89%), with every sign right. Most of that miss is from two shifts in SiO₂ between forms of opposite charge, which it made about 2.5 times too large.", "known_error": "In our tests in r²SCAN, a cell about twice as large moved 35 shifts at 16 charged defects by a mean 0.02 eV (1.5% of their mean size) and at most 0.08, and 12 shifts at 6 neutral ones by a mean 0.04 eV (6%) and at most 0.15, at a deep defect in silicon. A cutoff of 600 eV with harder PAW files for the light elements moved 20 shifts by a mean 0.01 eV (0.7%). Like atoms' core levels in the perfect cells differ by up to 0.04 eV, and mostly by under 0.01, so a shift of under 0.1 eV means little. Searching 61 defects again, with three times the random moves, found a lower state at 7 of their 183 stable charges (4%).", "notes": ["In our tests on a few gas molecules, the frozen core of this PAW file for Si made Si 2p shifts about 10% larger than all-electron ΔSCF's in PySCF with bonds to F or Cl, and about 20% with bonds to O."], "lines": [{"line": "N 1s", "atom": "N1", "which": "the defect's own N", "neighbours_in_r²SCAN": "1 C at 1.43 Å and 2 Si at 1.65 to 1.70 Å", "Bader_charge_in_r²SCAN_e": -1.97, "against": "the line of N_C(+1) in the same crystal", "shift_eV": {"r²SCAN": -2.23, "HSE06": -2.28, "PBEsol": -2.03}, "agreement_between_methods": "The three methods agree on the sign. They span 0.25 eV, or 11% of their mean size.", "parts_in_r²SCAN_eV": {"initial_state": -2.66, "screening": 0.43}, "alignment_and_images_included_in_r²SCAN_eV": -0.25, "reference_sites_in_r²SCAN": [{"neighbours": "4 Si at 1.91 to 1.92 Å", "Bader_charge_e": -2.29}]}, {"line": "N 1s", "atom": "N2", "which": "the defect's own N", "neighbours_in_r²SCAN": "2 C at 1.46 to 1.53 Å and 1 Si at 1.65 Å", "Bader_charge_in_r²SCAN_e": -1.54, "against": "the line of N_C(+1) in the same crystal", "shift_eV": {"r²SCAN": -1.49, "HSE06": -1.52, "PBEsol": -1.28}, "agreement_between_methods": "The three methods agree on the sign. They span 0.24 eV, or 17% of their mean size.", "parts_in_r²SCAN_eV": {"initial_state": -1.74, "screening": 0.25}, "alignment_and_images_included_in_r²SCAN_eV": -0.25, "reference_sites_in_r²SCAN": [{"neighbours": "4 Si at 1.91 to 1.92 Å", "Bader_charge_e": -2.29}]}, {"line": "Si 2p", "atom": "Si6", "which": "the Si whose bonds the defect changes most, or one of several such, which is on or near a site of its own, 1.7 Å from the nearest part of the defect", "neighbours_in_r²SCAN": "2 N at 1.65 to 1.70 Å and 2 C at 1.79 to 1.82 Å", "Bader_charge_in_r²SCAN_e": 2.92, "against": "the line of Si on the same kind of site in the perfect crystal", "shift_eV": {"r²SCAN": -0.23, "HSE06": -0.26, "PBEsol": -0.23}, "shift_from_the_mean_line_of_all_its_sites_eV": {"r²SCAN": -0.21, "HSE06": -0.24, "PBEsol": -0.21}, "agreement_between_methods": "The three methods agree on the sign. They span 0.03 eV, or 12% of their mean size.", "parts_in_r²SCAN_eV": {"initial_state": -0.43, "screening": 0.2}, "alignment_and_images_included_in_r²SCAN_eV": 0.09, "reference_sites_in_r²SCAN": [{"share": 0.5, "neighbours": "4 C at 1.88 to 1.89 Å", "Bader_charge_e": 2.74, "shift_from_the_mean_eV": -0.02}, {"is_this_atom's": true, "share": 0.5, "neighbours": "4 C at 1.89 to 1.90 Å", "Bader_charge_e": 2.73, "shift_from_the_mean_eV": 0.02}]}], "structure_in_r²SCAN": {"shape": "One N lies 0.81 Å from a 4-fold site of C, with 1 C at 1.43 Å and 2 Si at 1.65 to 1.70 Å. One N lies between the sites, with 2 C at 1.46 to 1.53 Å and 1 Si at 1.65 Å. Those two atoms are 2.17 Å apart. Of the host's other atoms, these have drawn apart: Si–C from 1.89 to 2.86 Å and Si–C from 1.89 to 2.74 Å. The site of C that holds C and N is of kind 2 of 2, which has 4 Si at 1.89 Å in the perfect crystal.", "largest_force_eV_per_Å": 0.02, "triplet_above_the_closed_shell_at_this_structure_and_k_point_eV": 2.2, "nearest_and_most_shifted_atoms": {"columns": "atom, x, y and z (Å from the defect's middle), Bader charge (e), and initial-state shift (eV; C 1s, N 1s and Si 2p) from its own site in the perfect crystal, or for one of the defect's own atoms from its reference", "rows": ["N1 0.248 -1.044 0.165 -1.97 -2.66", "N2 -0.248 1.044 -0.165 -1.54 -1.74", "C3 0.718 -0.009 -0.708 -0.62 +1.53", "C4 -0.819 2.307 -0.609 -1.63 +0.58", "Si5 0.551 -2.656 0.355 +2.84 -0.25", "Si6 -1.136 -0.139 0.575 +2.92 -0.43", "Si7 0.654 3.075 0.186 +2.77 -0.19", "Si8 2.258 0.476 0.174 +2.74 -0.36", "C9 0.587 -2.514 2.220 -2.74 -0.32", "Si10 0.585 -0.659 2.701 +2.71 +0.23", "Si11 -0.938 2.178 -2.436 +2.77 -0.27", "C12 -0.996 -3.380 -0.397 -2.75 -0.15", "Si13 0.611 -0.467 -2.478 +2.75 -0.34", "C14 -1.054 0.220 2.328 -2.79 -0.31", "C15 2.215 2.231 -0.446 -2.75 -0.35", "C16 -2.586 -0.685 -0.375 -2.77 +0.00", "C17 0.628 4.839 -0.424 -2.76 -0.34"]}, "references": {"N_C(+1)": "One N lies on a 4-fold site of C, with 4 Si at 1.91 to 1.92 Å. The site of C that holds N is of kind 1 of 2, which has 4 Si at 1.88 to 1.90 Å in the perfect crystal."}, "primitive_cell_Å": ["3.0779 0.0000 0.0000", "-1.5390 2.6655 0.0000", "0.0000 0.0000 10.0772"], "supercell_matrix": [[0, 4, 0], [2, -1, -1], [-5, -2, 0]], "nearest_image_Å": 12.3}, "run_times": ["r²SCAN relaxation in VASP, with core levels and a triplet's single point, 2 runs (160 to 162 atoms): 338 to 463 s each on 16 vCPUs (AMD EPYC).", "r²SCAN relaxation of the perfect cell in VASP, with core levels and Bader charges (160 atoms): 369 s on 16 vCPUs (AMD EPYC).", "r²SCAN single point in VASP, and its Bader charges in critic2, 3 runs (160 to 162 atoms): 216 to 254 s each on 16 vCPUs (AMD EPYC).", "r²SCAN single points without a core hole and with each, in VASP, from a semilocal warm-up, 4 runs (160 to 162 atoms): 234 to 989 s each on 16 vCPUs (AMD EPYC, Intel Xeon).", "HSE06 single point without a core hole, in VASP, from a semilocal warm-up, 3 runs (160 to 162 atoms): 651 to 837 s each on 16 vCPUs (AMD EPYC).", "HSE06 single point with a core hole, in VASP, from a semilocal warm-up, 8 runs (160 to 162 atoms): 397 to 827 s each on 16 vCPUs (AMD EPYC, Intel Xeon).", "PBEsol single points without a core hole and with each, in VASP, from a semilocal warm-up, 4 runs (160 to 162 atoms): 180 to 395 s each on 16 vCPUs (AMD EPYC).", "PBEsol single point without a core hole, in VASP, from a semilocal warm-up (160 atoms): 72 s on 16 vCPUs (AMD EPYC)."]}